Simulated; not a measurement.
{"formula": "Sr2CaSb2", "space_group": "P-3m1", "property": "band gap under pressure", "method": {"name": "r²SCAN+rVV10, from cells of slightly less and more volume with the shape and atoms relaxed, at 0 K", "program": "dft", "known_error": "In our tests of r²SCAN on nine mostly stiff crystals without moments, the gap's dE/d ln V was on average 1.0 eV from the measured one and its dE/dP 7 meV per GPa, though a soft crystal's error per GPa can be many times that."}, "notes": ["The slopes leave out spin–orbit coupling, which can change them.", "The remaining notes are on the crystal's structure and ground state.", "Without spin–orbit coupling, a narrow gap in r²SCAN+rVV10 of a compound of Sb, Te, Hg or Tl can be too wide as well as too narrow."], "structure": {"cell": {"a": 5.47, "c": 7.009}, "sites": [["Sr", "2d", "1/3", "2/3", 0.3087], ["Ca", "1a", 0, 0, 0], ["Sb", "2d", "1/3", "2/3", 0.794]], "relaxed_in": "r²SCAN+rVV10", "starting_structure": "a guess, made by putting other elements into another crystal's structure, and relaxing or resizing it with learned potentials"}, "values": {"gap_slope_with_pressure_meV_per_GPa": -74.1, "gap_slope_with_log_volume_eV": 2.52, "least_direct_gap_slope_with_log_volume_eV": -1.41, "hydrostatic_bulk_modulus_GPa": 34.1}, "ground_state": {"method": "r²SCAN+rVV10", "program": "dft", "energy_above_hull_meV_per_atom": 70, "band_gap_eV": 0.64, "band_gap_with_spin_orbit_eV": 0.61, "magnetic_order": "none"}, "notes_on_the_results": {"notes": ["With 2% less and more volume (steps of 0.02 in ln V), and the shape and atoms relaxed, the pressure changes by +0.71 and −0.65 GPa, which is a bulk modulus of 34.1 GPa. Each 1% of volume changes a by 0.27% and c by 0.46%.", "The r²SCAN+rVV10 gap changes by −52 meV when squeezed and by +49 meV when stretched, so dE/d ln V is 2.52 eV and dE/dP is −74.1 meV per GPa.", "The least direct gap changes by +27 meV when squeezed and by −29 meV when stretched, so its dE/d ln V is −1.41 eV and its dE/dP is 41.2 meV per GPa."]}, "run_times": {"this_property": ["r²SCAN+rVV10 relaxation in a fixed cell, 7 runs (5 atoms, 288 k-points): from 5 s (1 step) to 9 s (4 steps) on 16 vCPUs (AMD EPYC), summing to 42 s.", "r²SCAN+rVV10 single point with band energies, 3 runs (5 atoms, 144 k-points): from 10 s (bands at 30 k-points) to 12 s (bands at 45 k-points) on 4 vCPUs (AMD EPYC), summing to 32 s.", "Together these used 13 vCPU-minutes."]}}